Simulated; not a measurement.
{"formula": "Ra2YIrO6", "space_group": "Fm-3m", "property": "magnetic ground state among collinear orders", "method": {"name": "r²SCAN", "program": "dft", "known_error": "On oxides and halides that come out as metals without a U in our tests, it told rightly whether a magnet has a net moment or is an antiferromagnet in 25 of 44, and gave moments to 32 of 38 that have no magnetic order."}, "notes": ["The moments are spins alone, and a site's is that within a sphere whose radius is about 0.4 of its atom's shortest bond. That holds only a third to three quarters of a 4d or 5d ion's spin.", "The values with spin–orbit coupling rest on a further run, with no atom moved and the spins started along c. All the others leave it out.", "Nearly all the compounds of Ra from which the hull is built are copies of like elements' compounds, so a missing competing phase is likelier than usual.", "Without a U, r²SCAN can turn an insulating oxide or halide with moments into a metal.", "The magnetic orders were compared without spin–orbit coupling, which is strong on Ir, and can change which is lowest.", "r²SCAN can give a metal moments that are too large, or that the real one lacks, and can choose the wrong order."], "caution": "Some of these results are doubtful; see the notes after them.", "values": {"magnetic_order": "ferromagnetic", "kind_of_order_is_decided_in_this_method": true, "net_moment_μB_per_formula_unit": 2.0, "magnetisation_T": 0.16, "site_moments_μB": {"Ir": 0.84, "O": 0.13}, "spin_polarisation_at_fermi_level_percent": -100, "whole_band_gap_of_the_insulating_spin_eV": 3.37, "with_spin_orbit": {"sizes_of_spin_moments_μB": {"Ir": 0.77}, "net_spin_moment_μB_per_formula_unit": 1.82}, "without_it_on_the_same_k_points": {"sizes_of_spin_moments_μB": {"Ir": 0.84}, "net_spin_moment_μB_per_formula_unit": 2.0}, "list_of_orders": [{"order": "parallel spins", "energy_meV_per_magnetic_atom": 0}, {"order": "spins opposed in 1/4 of the Ir–Ir pairs at 5.97 Å", "energy_meV_per_magnetic_atom": 14.0}, {"order": "spins opposed in half of the Ir–Ir pairs at 5.97 Å", "energy_meV_per_magnetic_atom": 46}, {"order": "spins opposed in 2/3 of the Ir–Ir pairs at 5.97 Å", "energy_meV_per_magnetic_atom": 95}]}, "structure": {"cell": {"a": 8.441}, "sites": [["Ra", "8c", 0.25, 0.25, 0.25], ["Y", "4a", 0, 0, 0], ["Ir", "4b", 0.5, 0.5, 0.5], ["O", "24e", 0.2654, 0, 0]], "relaxed_in": "r²SCAN", "starting_structure": "a guess, made by putting other elements into another crystal's structure, with its cell estimated from like compounds, by learned potentials and a fit to DFT's volumes"}, "ground_state": {"method": "r²SCAN", "program": "dft", "energy_above_hull_meV_per_atom": 0}, "notes_on_the_results": {"notes": ["By their coarse meshes of k-points, the list's energies can be several meV off.", "The polarisation is averaged over about 0.1 eV, and is negative since it favours the minority spin.", "This is the lowest state found from nine collinear starts. The list's distances and energies, per Ir, are from rougher runs with fewer k-points, on the structure relaxed from parallel spins. With the two compared states relaxed and with the full k-points, the best other state of short period (spins opposed in half of the pairs at 5.97 Å) lies 50 meV per Ir higher. An order that turns over less often, as with two layers up and two down, or unevenly, as with one spin in four, lies closer to parallel spins, at +21 meV per Ir with the full k-points, but isn't counted as the best other state. The list leaves out the state without moments, which lies at +296.", "The Ir ions lie on a symmetry axis and, by a rough count from the net moment, may have their d level partly filled. Uniform strains that split it led to no clearly lower state, but no run started from a Jahn–Teller distortion that alternates from ion to ion. So r²SCAN could have missed a gap that needs such a distortion, or an order of the orbitals or charges.", "It is a half-metal, with its gap in the majority spin.", "By the formula's charges, its Ir has four 5d electrons, and in an octahedron spin–orbit coupling usually leaves such an ion with no moment (J = 0). So the real crystal may well have no moments on Ir, and no order of them. In our tests K₂OsBr₆ and Ba₂YIrO₆ kept their moments even with the coupling, though both are really non-magnetic (Warzanowski et al., doi:10.1103/PhysRevB.108.125120, 2023; and Hammerath et al., arXiv:1707.06027, 2017)."]}}